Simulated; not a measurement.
{"formula": "Yb2MgS4", "space_group": "Fd-3m", "property": "electric field gradients and quadrupole couplings", "method": {"name": "r²SCAN", "program": "dft", "known_error": "In our tests on 74 crystals, none a known magnet or with a U, 83 quadrupole couplings lay typically 10% from the measured ones, but small ones can be far off, and in four salts with nearly degenerate d orbitals Fe's Mössbauer splittings were mostly 1.6 to 3 times too large."}, "notes": ["The gradients are for atoms at rest. Vzz is the tensor's principal value of largest size. A coupling is the size of eQVzz/h, for the isotope's tabulated quadrupole moment Q (Stone, IAEA, INDC(NDS)-0833, 2021).", "Spin–orbit coupling is left out, which can move the gradients at and beside Yb. In our tests it moved some heavy elements' by next to nothing, and Bi's in Bi₂Se₃ by over half.", "The gradients are those of the magnetic state, whose order, uneven filling of the orbitals or slight distortion can give a site a gradient or an asymmetry that the structure's symmetry forbids. Where it makes a site's atoms differ, the largest is given. An NQR line leaves out the hyperfine field of that order, which would split it.", "The remaining notes are on the crystal's structure and ground state.", "r²SCAN binds trivalent Yb too weakly, by about 0.6 eV for each Yb atom beyond its usual error, and divalent YbCl₂ by 0.4, in our tests against measurement. It also puts Yb's filled 4f levels too high, which narrows the gap of a compound of divalent Yb or closes it.", "Beside the open 4f shell of trivalent Ce, Eu or Yb, the gap in r²SCAN usually opens at the 4f levels, and was 4 to 8 times too narrow in our tests on five oxides.", "r²SCAN can choose the wrong magnetic order, or give one to a crystal that really has none."], "caution": "The crystal's structure or ground state is in some doubt; see the notes after the results.", "structure": {"origin_choice": 2, "cell": {"a": 11.009}, "sites": [["Yb", "16c", 0, 0, 0], ["Mg", "8b", 0.375, 0.375, 0.375], ["S", "32e", 0.2453, 0.2453, 0.2453]], "relaxed_in": "r²SCAN", "starting_structure": "a measured one from the Crystallography Open Database"}, "values": {"sites": {"Yb": {"Vzz_1e21_V_per_m2": null}, "Mg": {"Vzz_1e21_V_per_m2": -0.009, "asymmetry": 0.17, "isotope": "25Mg", "quadrupole_coupling_size_MHz": 0.045, "highest_NQR_line_MHz": 0.013}, "S": {"Vzz_1e21_V_per_m2": 1.23, "asymmetry": 0.24, "Vzz_axis": "towards a neighbouring Mg", "isotope": "33S", "quadrupole_coupling_size_MHz": 2.07, "highest_NQR_line_MHz": 1.04}}}, "ground_state": {"method": "r²SCAN", "program": "dft", "energy_above_hull_meV_per_atom": 57, "magnetic_order": "antiferromagnetic", "kind_of_order_is_decided_in_this_method": false}, "notes_on_the_results": {"notes": ["In 10²¹ V/m², Vzz comes out as −0.77 (asymmetry 0.58) at Yb. That isn't given as a value, since the f shell may be partly filled, and this calculation can't be relied on for which of its orbitals are filled.", "By Löwdin's projections, S's p orbital along the axis of Vzz holds 1.65 electrons, and the two across it 1.61 each on average. These counts move charge from anions to cations, so they compare only between sites with like neighbours, and to about 0.03 electron. In our tests an imbalance of under 0.2 electron followed the gradient poorly.", "The remaining notes are on the crystal's structure and ground state.", "Learned potentials relaxed some other structures of this formula and put them higher, and DFT didn't calculate them, so one may still be lower.", "The magnetic order is undecided, since the states that were compared may fill their orbitals differently.", "The ground state's band edges weren't searched for again with spin–orbit coupling, so its gap with that may be too wide."]}, "run_times": {"this_property": ["r²SCAN single point with electric field gradients (28 atoms, 216 k-points, spin-polarised): 6.5 min on 16 vCPUs (AMD EPYC).", "r²SCAN single point (28 atoms, 216 k-points, spin-polarised): 6.9 min on 16 vCPUs (AMD EPYC).", "Together these used 3.6 vCPU-hours."]}}